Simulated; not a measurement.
{"formula": "CuCrZrS4", "space_group": "P2/m", "property": "refractive index and optical absorption", "method": {"name": "r²SCAN by independent particles, moved to HSE06's gap, without excitons, local fields, phonons or spin–orbit coupling", "program": "dft", "known_error": "We have no test on magnets, and in our tests on 54 other crystals with direct gaps over 1.2 eV, it missed the refractive index measured below the gap by 3% on average."}, "notes": ["HSE06 can open a false gap in a magnetic chalcogenide, pnictide or intermetallic compound of V, Cr, Fe, Co or Ni that is really a metal, or make a real gap far too wide: in one of our tests three times the measured one.", "The onsets share the error of HSE06's gap. In our tests on 44 magnetic insulators of 3d metals, HSE06 missed the measured gap, mostly an edge of absorption, by 0.7 eV on average, and was usually too wide.", "The remaining notes are on the crystal's structure and ground state.", "r²SCAN can choose the wrong magnetic order, or give one to a crystal that really has none."], "caution": "Some of these results are doubtful; see the notes after them.", "structure": {"cell": {"a": 6.084, "b": 3.594, "c": 11.688, "beta": 91.95}, "sites": [["Cu", "1a", 0, 0, 0], ["Cu", "1h", 0.5, 0.5, 0.5], ["Cr", "2m", 0.0164, 0, 0.2579], ["Zr", "2n", 0.4967, 0.5, 0.243], ["S", "2m", 0.3175, 0, 0.1192], ["S", "2m", 0.3149, 0, 0.6281], ["S", "2n", 0.143, 0.5, 0.8632], ["S", "2n", 0.1747, 0.5, 0.3744]], "relaxed_in": "r²SCAN", "starting_structure": "a calculated one from the Materials Project"}, "values": {"refractive_index_at_long_wavelengths": 3.45, "electronic_permittivity": 11.9, "refractive_index_at_589_nm": 3.82, "refractive_index_at_589_nm_by_polarisation": {"at 33° from c": 3.53, "along b": 3.7, "at 31° from a": 4.24}, "birefringence_at_long_wavelengths": 0.33, "birefringence_at_589_nm": 0.71, "abbe_number": null, "onset_of_direct_absorption_at_1_per_μm_eV": 0.93, "onset_above_band_gap_eV": 0.04, "onset_of_direct_absorption_at_10_per_μm_eV": 1.68, "direct_absorption_at_589_nm_per_μm": 31, "efficiency_of_an_ideal_solar_cell_0.5_μm_thick_by_direct_absorption_percent": 28.0}, "ground_state": {"method": "r²SCAN", "program": "dft", "energy_above_hull_meV_per_atom": 85, "magnetic_order": "antiferromagnetic"}, "notes_on_the_results": {"notes": ["Every transition is moved up by 0.55 eV, which makes the least direct gap 0.90 eV, as in HSE06. That is also its band gap, to within 0.02 eV.", "The transition across r²SCAN's least direct gap is weak: its Kane energy 2|p|²/m is 0.29 eV, as a mean over polarisations. The first transition at that point whose mean Kane energy is 1 eV or more lies 1.74 eV higher.", "Some polarisation reaches 1 per μm at 0.90 eV, and at 1.73 eV all of them do, a spread of 0.82 eV. The first polarisation lies at 39° from c and the last at 43° from a, 85° apart.", "Up to 8 eV, the mean ε₂, smoothed by 0.1 eV, has peaks of 11 at 2.4 eV and 8.1 at 5.4 eV.", "Light of 589 nm lies above the direct gap, so the index there is the real part of a complex one, which we haven't tested and which can change fast with the wavelength. The mean index doesn't rise from 656 nm to 486, where it is 4.21 and 3.29, so it has no Abbe number.", "Sunlight (AM1.5G) offers 52.1 mA/cm² above the band gap of 0.89 eV, of which a film 500 nm thick on a mirror, with no reflection at its front, absorbs 50.5. With only the radiative loss of a perfect absorber with that gap, a film's efficiency would be 28.0%. That is as uncertain as the absorption near the edge.", "The shift exceeds the gap that it corrects, so the strength of the absorption near the edge is uncertain. Where that absorption is strong, the index is uncertain too, even at long wavelengths. In a magnet one shift for all transitions is crude, and those within an ion's own shell, which colour many such crystals, are missing.", "The remaining notes are on the crystal's structure and ground state.", "The crystal lies 85 meV per atom above another structure of this formula, one from the Materials Project in space group Imma.", "Without a U, the gap in r²SCAN of a compound with moments on an open d shell can be several times too narrow."]}, "run_times": {"this_property": ["HSE06 single point with band energies (28 atoms, 18 k-points, bands at 7 k-points, spin-polarised): 86 s on 16 vCPUs (Intel Xeon).", "HSE06 single point with band energies (28 atoms, 18 k-points, bands at 7 k-points, spin-polarised): 93 s on 32 vCPUs (Intel Xeon).", "PBEsol+U single point, 6 runs (28 atoms, 8 k-points, spin-polarised): 8 to 28 s each on 4 vCPUs, summing to 1.9 min.", "PBEsol+U search for the lowest filling of the orbitals (28 atoms, 8 k-points, spin-polarised, light settings): 10 s on 4 vCPUs (AMD EPYC).", "r²SCAN single point with independent-particle optics (28 atoms, 84 k-points, 42-point k-mesh for the optics, 279 bands, k·p interpolation between the k-points, spin-polarised): 84 s on 16 vCPUs (AMD EPYC).", "r²SCAN single point with independent-particle optics (28 atoms, 84 k-points, 1 k-point for the optics, 74 empty bands, spin-polarised): 76 s on 16 vCPUs (Intel Xeon).", "Together these used 2.1 vCPU-hours."]}}